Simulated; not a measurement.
{"formula": "AgBiSe3", "space_group": "Cmcm", "property": "plasma frequency and Fermi velocity", "method": {"name": "r²SCAN+rVV10", "program": "The DFT code and BoltzTraP2 26.3.1", "known_error": "In our tests on 28 metals, its plasma frequencies missed the measured ones by 13% in the median and were mostly too high, most of all in the magnets Fe and FeSn, at 1.7 and 2.6 times the measured."}, "notes": ["BoltzTraP2 interpolated the bands from 4879 irreducible k-points. The sums over the Fermi surface are at 300 K, without spin–orbit coupling. The plasma frequency is Drude's, unscreened. All electrons are taken to have one mean free path λ, which isn't calculated. Correlations that make electrons heavier are left out.", "The remaining notes are on the crystal's structure and ground state.", "r²SCAN+rVV10 puts Cu's and Ag's filled d levels too high, so such a compound's gap is typically 0.6 to 1.1 eV too narrow, and can close."], "caution": "Some of these results are doubtful; see the notes after them.", "values": {"plasma_frequency_eV": 0.93, "rms_fermi_velocity_1e5_m_per_s": 3.54, "resistivity_times_mean_free_path_1e-16_ohm_m2": 230, "lowest_plasma_frequency_eV": 0.64, "highest_plasma_frequency_eV": 1.14, "resistivity_times_mean_free_path_along_best_axis_1e-16_ohm_m2": 156, "resistivity_times_mean_free_path_along_worst_axis_1e-16_ohm_m2": 397}, "structure": {"cell": {"a": 4.119, "b": 14.316, "c": 8.6}, "sites": [["Ag", "4a", 0, 0, 0], ["Bi", "4c", 0, 0.2591, 0.25], ["Se", "4c", 0, 0.8956, 0.25], ["Se", "8f", 0, 0.3763, 0.61]], "relaxed_in": "r²SCAN+rVV10", "starting_structure": "a calculated one from the Alexandria database"}, "ground_state": {"method": "r²SCAN+rVV10", "program": "dft", "energy_above_hull_meV_per_atom": 104, "magnetic_order": "none"}, "notes_on_the_results": {"notes": ["The plasma frequency is 1.14 eV along a, 0.95 along b and 0.64 along c, with a root mean square of 0.93. On their own k-mesh, these sums have 0.067 states per eV and atom at the Fermi level.", "The resistivity times λ is 156 × 10⁻¹⁶ Ω m² along a, 243 along b and 397 along c, with a harmonic mean of 230.", "In this method it has few carriers, whose number rests on a slight overlap of the bands, so these figures are only rough.", "The remaining notes are on the crystal's structure and ground state.", "The crystal's relaxation began in space group P2_1/m with 10 atoms in the primitive cell, and ended within 0.03 Å of the higher symmetry of space group Cmcm.", "Spin–orbit coupling takes the ground state's density of states at the Fermi level from 0.07 to 0.11 per eV per atom."]}, "run_times": {"this_property": ["r²SCAN+rVV10 single point with band energies, 13 runs (10 atoms, 180 k-points): from 16 s (bands at 100 k-points) to 50 s (bands at 1,220 k-points) on 16 vCPUs (AMD EPYC), summing to 7.4 min.", "BoltzTraP2, band interpolation and Boltzmann transport, 4 runs (10 atoms): from 3 s (5 bands, 100 irreducible k-points) to 15 s (5 bands, 1,776 irreducible k-points) on 4 vCPUs (AMD EPYC), summing to 25 s.", "BoltzTraP2, band interpolation and Boltzmann transport (10 atoms, 6 bands, 4,879 irreducible k-points): 64 s on 32 vCPUs (AMD EPYC).", "Together these used 2.6 vCPU-hours."]}}